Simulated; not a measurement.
{"formula": "TaCoSn", "space_group": "F-43m", "property": "point defect", "of": {"defect": "Co vacancy"}, "method": {"name": "r²SCAN supercell at one k-point, searched from several starting structures in PBEsol, corrected for its size, and set against HSE06's band edges", "program": "VASP 6.6.1, with our DFT code for the band edges and the permittivity, and pydefect 0.10.1 for the correction"}, "notes": ["Charges from +3 to −1 were calculated, in a supercell of 48 atoms whose images lie 10.3 Å apart. There, at one mean-value k-point, away from Γ, VASP relaxed eleven defect structures with PBEsol, and then, with r²SCAN, the best at each charge that the defect held. A relaxation stops, often at its first step in the second functional, once it is predicted to gain under 4 meV more in the first or 8 meV in the second, and that gain is counted. One that runs out of steps may have up to 50 meV left. The size correction (after Kumagai and Oba) uses a static permittivity of 29.", "The remaining notes are on the crystal's structure and ground state.", "In an intermetallic compound, boride, carbide or silicide of a transition metal, the gap in r²SCAN can be too wide as well as too narrow."], "caution": "Some of these results are doubtful; see the notes after them.", "values": {"host_band_gap_eV": 1.52, "stable_charges": [3, 2, 1, 0], "transition_levels": [{"charges": "+3/+2", "above_valence_band_eV": 0.21, "below_conduction_band_eV": 1.32}, {"charges": "+2/+1", "above_valence_band_eV": 0.31, "below_conduction_band_eV": 1.21}, {"charges": "+1/0", "above_valence_band_eV": 1.51, "below_conduction_band_eV": 0.02, "kind": "shallow donor"}], "formation_energy_with_fermi_level_at_valence_band_top_eV": {"+3": 0.68, "+2": 0.89, "+1": 1.2, "0": 2.71}, "formation_energy_with_fermi_level_in_mid_gap_eV": 1.97, "growth_for_these_energies": {"favours_the_defect": "most", "chemical_potentials_from_elements_at_0_K_eV": {"Co": -0.63}, "in_equilibrium_with": ["elemental Sn", "solid Ta₁₃Sn₃ from our own calculations"]}, "opposite_growth": {"chemical_potentials_from_elements_at_0_K_eV": {"Co": 0.0}, "in_equilibrium_with": ["elemental Co"], "adds_to_formation_energy_eV": 0.63}, "unpaired_electrons": {"+3": 2, "+2": 1, "+1": 0}, "capture_of_a_carrier": {"charge_before": 2, "captures": "electron", "zero_phonon_line_eV": 1.21, "relaxation_energy_eV": 0.05, "mean_phonon_energy_meV": null, "huang_rhys_factor": null, "classical_barrier_to_nonradiative_capture_eV": null, "emission_peak_if_radiative_eV": 1.16, "emission_width_at_300_K_eV": 0.12}}, "structure": {"cell": {"a": 5.919}, "sites": [["Ta", "4a", 0, 0, 0], ["Co", "4c", 0.25, 0.25, 0.25], ["Sn", "4b", 0.5, 0.5, 0.5]], "relaxed_in": "r²SCAN", "starting_structure": "a calculated one from the Materials Cloud three-dimensional crystals database, as copied in the data set Massive Atomic Diversity"}, "ground_state": {"method": "r²SCAN", "program": "our DFT code", "energy_above_hull_meV_per_atom": 0, "magnetic_order": "none"}, "notes_on_the_results": {"notes": ["Aligned by the mean electrostatic potential, HSE06's valence-band top lies 0.41 eV below r²SCAN's, and its conduction-band bottom 0.09 eV below r²SCAN's, whose gap is 1.20 eV with the supercell's settings. These values leave out spin–orbit coupling, which narrows the ground state's gap by 0.02 eV. Unless it is said below, a deep level stays put while those edges move, so its depth changes by that edge's shift.", "The level (+1/0) is shallow: no deeper state of its electron was found by a search that began in PBEsol, and a hydrogen-like model with a calculated band mass of 1.2 free-electron masses binds it by roughly 0.019 eV.", "At a charge of +1, its 4 nearest Ta (at first 2.56 Å away) move by under 0.05 Å on average, and its 4 nearest Sn (at first 2.56 Å away) move about 0.1 Å inwards. At a charge of +2, with one unpaired electron and 50% of the atoms' spin on four Co, its 4 nearest Ta (at first 2.56 Å away) move about 0.05 Å outwards, and its 4 nearest Sn (at first 2.56 Å away) move about 0.05 Å inwards. At a charge of +3, with two unpaired electrons and 66% of the atoms' spin on eight Co, its 4 nearest Ta (at first 2.56 Å away) move about 0.05 Å outwards, and its 4 nearest Sn (at first 2.56 Å away) move about 0.05 Å inwards.", "At a charge of +2 the defect can capture an electron from the conduction-band bottom, which frees 1.21 eV. The atoms then move, by 1.0 amu^½ Å in mass-weighted distance, and give 0.05 eV to phonons, so the emission peaks at 1.16 eV. They relax too little within the cell for the phonons' energy to be told from noise, but by a classical estimate the band is 0.12 eV wide at half its height at 300 K. As it came, that energy is 23 meV, for a Huang–Rhys factor of 2.3, which is only for information. The two states' parabolas cross 6.5 eV up, which is the classical barrier to capture without light. Any error in HSE06's gap passes into these energies. With so little relaxation the barrier can't be told from noise either. In our tests in GaN, this method's emission peaks were 0.15 to 0.9 eV too low.", "This method can miss carriers that trap themselves on low-spin Co in its oxides, so it may miss one on Co here, and a shallow level may in truth be deep. That near the valence-band top, and at so high a charge, (+3/+2) may not lie in the gap at all, given the error of the correction for the cell's size.", "The level (+3/+2) lies inside r²SCAN's own valence band, and would leave the gap if it moved with that edge to HSE06's. The level (+2/+1) lies inside r²SCAN's own valence band, and would leave the gap if it moved with that edge to HSE06's. The charge +2 is stable by only 0.05 eV, which is within this method's error, so it may not be stable at all. Each charge's spin was chosen at a k-point that splits degenerate levels, and in PBEsol unless another came close there, so a higher one may be the true one. HSE06 may make the gap of a non-magnetic compound of Co far too wide, as it does pyrite's by over 1 eV, so levels may lie nearer one edge or both than is given. The edges' error also passes into the formation energies of charged states, and of those with a shallow or localised carrier."], "on_the_method": {"known_error": "This sort of defect wasn't checked systematically, but donors' levels deeper than 0.1 eV were 0.4 eV from measured ones on average, and anion vacancies' 0.6 eV; formation energies were 0.5 eV off for Schottky and Frenkel pairs, nearly all in halides, and a like calculation of neutral oxygen vacancies was 0.8 eV off."}}, "run_times": {"this_property": ["Our DFT code, r²SCAN single point (3 atoms, 6×6×6 k-mesh): 5 s on 4 vCPUs (Intel Xeon).", "Our DFT code, HSE06 single point with band energies (3 atoms, 7×7×7 k-mesh, bands at 4 k-points): 23 s on 16 vCPUs (Intel Xeon).", "Our DFT code, r²SCAN single point with band energies (3 atoms, 7×7×7 k-mesh, bands at 4 k-points): 5 s on 4 vCPUs (Intel Xeon).", "Our DFT code, r²SCAN DFPT Γ-point phonons, permittivity and Born charges with their ground state (3 atoms, 7×7×7 k-mesh, further k-points of its own for the field's response): 10 s on 4 vCPUs (Intel Xeon).", "pydefect, finite-size charge corrections, 14 runs: 1 to 3 s each on 4 vCPUs, summing to 28 s.", "Its runs, timed or not, include those on the perfect crystal, and any on an element, but not those behind its hull of competing phases."]}}